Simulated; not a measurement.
{"formula": "Sc3AlSi2", "space_group": "Immm", "property": "plasma frequency and Fermi velocity", "method": {"name": "r²SCAN", "program": "The DFT code and BoltzTraP2 26.3.1", "known_error": "In our tests on 28 metals, its plasma frequencies missed the measured ones by 13% in the median and were mostly too high, most of all in the magnets Fe and FeSn, at 1.7 and 2.6 times the measured."}, "notes": ["BoltzTraP2 interpolated the bands from 322 irreducible k-points. The sums over the Fermi surface are at 300 K, without spin–orbit coupling. The plasma frequency is Drude's, unscreened. All electrons are taken to have one mean free path λ, which isn't calculated. Correlations that make electrons heavier are left out."], "structure": {"cell": {"a": 3.869, "b": 4.073, "c": 14.287}, "sites": [["Sc", "2a", 0, 0, 0], ["Sc", "4j", 0.5, 0, 0.1743], ["Al", "2c", 0.5, 0.5, 0], ["Si", "4j", 0.5, 0, 0.3674]], "relaxed_in": "r²SCAN", "starting_structure": "a calculated one from the Alexandria database"}, "values": {"plasma_frequency_eV": 3.3, "rms_fermi_velocity_1e5_m_per_s": 3.77, "resistivity_times_mean_free_path_1e-16_ohm_m2": 17.6, "lowest_plasma_frequency_eV": 2.15, "highest_plasma_frequency_eV": 4.33, "resistivity_times_mean_free_path_along_best_axis_1e-16_ohm_m2": 10.1, "resistivity_times_mean_free_path_along_worst_axis_1e-16_ohm_m2": 38.8}, "ground_state": {"method": "r²SCAN", "program": "dft", "energy_above_hull_meV_per_atom": 40, "magnetic_order": "none"}, "notes_on_the_results": {"notes": ["The plasma frequency is 4.33 eV along a, 3.05 along b and 2.15 along c, with a root mean square of 3.30. On their own k-mesh, these sums have 0.55 states per eV and atom at the Fermi level.", "The resistivity times λ is 10.1 × 10⁻¹⁶ Ω m² along a, 22.2 along b and 38.8 along c, with a harmonic mean of 17.6."]}, "run_times": {"this_property": ["r²SCAN single point with band energies (6 atoms, 392 k-points, bands at 130 k-points): 14 s on 4 vCPUs (AMD EPYC).", "r²SCAN single point with band energies, 2 runs (6 atoms, 392 k-points): 7 s (bands at 322 k-points) and 9 s (bands at 320 k-points) on 16 vCPUs (AMD EPYC).", "BoltzTraP2, band interpolation and Boltzmann transport, 2 runs (6 atoms, 4 bands): 3 s (130 irreducible k-points) and 3 s (322 irreducible k-points) on 4 vCPUs (Intel Xeon).", "Together these used 5.6 vCPU-minutes."]}}